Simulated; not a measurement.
{"formula": "NaAgZrCl6", "space_group": "P-31c", "property": "Bader charges", "method": {"name": "r²SCAN+rVV10, with Bader's analysis of the density", "program": "our DFT code", "known_error": "In our tests on over 100 crystals, our DFT code's and VASP's mean charges of an element differed by 0.01 e in the median, and by about 0.3 e at most, in perchlorates, where our DFT code's match a calculation with all the electrons."}, "notes": ["A Bader charge is not an oxidation state: in a salt it's usually smaller, and in an alloy it also counts how the atoms share the space.", "Our own script averages the atoms' charges, and gives any maximum of the density on a bond between two like atoms of a non-metal or metalloid to those atoms.", "The remaining notes are on the crystal's structure and ground state.", "r²SCAN+rVV10 puts Cu's and Ag's filled d levels too high, so such a compound's gap is typically 1 to 2 eV too narrow, and can close."], "structure": {"cell": {"a": 6.649, "c": 11.859}, "sites": [["Na", "2b", 0, 0, 0], ["Ag", "2c", "1/3", "2/3", 0.25], ["Zr", "2d", "2/3", "1/3", 0.25], ["Cl", "12i", 0.0299, 0.3638, 0.6284]], "relaxed_in": "r²SCAN+rVV10", "starting_structure": "a calculated one from the Alexandria database"}, "values": {"mean_charges_e": {"Na": 0.89, "Ag": 0.64, "Zr": 2.47, "Cl": -0.67}, "mean_basin_volumes_Å3": {"Na": 9.3, "Ag": 19.4, "Zr": 11.6, "Cl": 31.0}}, "ground_state": {"method": "r²SCAN+rVV10", "program": "our DFT code", "energy_above_hull_meV_per_atom": 7, "magnetic_order": "none"}, "run_times": {"this_property": ["Our DFT code, r²SCAN+rVV10 single point with Bader charges (18 atoms, 144 k-points): 20 s on 16 vCPUs (Intel Xeon)."]}}